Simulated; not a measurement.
{"formula": "C12H28N2O4Pd", "space_group": "P-1", "property": "point defect", "of": {"defect": "C vacancy", "site": ["C", "2i", 0.0125, 0.6196, 0.2879]}, "method": {"name": "r²SCAN+rVV10 supercell at one k-point, searched from several starting structures in PBEsol, corrected for its size, and set against HSE06's band edges", "program": "VASP 6.6.1, with our DFT code for the band edges and the permittivity, and pydefect 0.10.1 for the correction"}, "notes": ["Only the nearest neighbours are listed, so longer bonds may be left out.", "The remaining notes are on the crystal's structure and ground state.", "In a crystal of molecules, the gap in r²SCAN+rVV10 was typically 35 to 45% narrower than by G₀W₀ in our tests."], "caution": "Some of these results are doubtful; see the notes after them.", "values": {"stable_charges": null, "transition_levels": null, "formation_energy_with_fermi_level_at_valence_band_top_eV": null, "formation_energy_with_fermi_level_in_mid_gap_eV": null}, "structure": {"cell": {"a": 6.75, "b": 7.956, "c": 8.272, "alpha": 65.97, "beta": 84.53, "gamma": 80.13}, "sites": [["N", "2i", 0.0754, 0.2669, 0.8866], ["H", "2i", 0.036, 0.5173, 0.6661], ["H", "2i", 0.0513, 0.3145, 0.6223], ["H", "2i", 0.0107, 0.3225, 0.9754], ["H", "2i", 0.1449, 0.8676, 0.4684], ["H", "2i", 0.2974, 0.0184, 0.4884], ["H", "2i", 0.3268, 0.4055, 0.8071], ["H", "2i", 0.2894, 0.7364, 0.2391], ["H", "2i", 0.3034, 0.543, 0.1826], ["H", "2i", 0.3014, 0.51, 0.4081], ["H", "2i", 0.3141, 0.2699, 0.1349], ["H", "2i", 0.3609, 0.1802, 0.804], ["H", "2i", 0.3415, 0.0429, 0.1398], ["H", "2i", 0.3859, 0.775, 0.5574], ["H", "2i", 0.5413, 0.1761, 0.0568], ["Pd", "1a", 0, 0, 0], ["C", "2i", 0.0125, 0.6196, 0.2879], ["C", "2i", 0.1641, 0.8393, 0.7345], ["C", "2i", 0.2399, 0.6011, 0.2786], ["C", "2i", 0.2552, 0.8795, 0.5505], ["C", "2i", 0.2953, 0.2627, 0.8792], ["C", "2i", 0.3782, 0.1831, 0.0635], ["O", "2i", 0.1378, 0.6784, 0.8329], ["O", "2i", 0.1191, 0.9838, 0.772]], "relaxed_in": "r²SCAN+rVV10", "starting_structure": "a measured one from the Crystallography Open Database"}, "ground_state": {"method": "r²SCAN+rVV10", "program": "our DFT code", "energy_above_hull_meV_per_atom": 95, "magnetic_order": "none"}, "notes_on_the_results": {"notes": ["Charges from +2 to −2 were calculated, in a supercell of 94 atoms whose images lie 8.8 Å apart. There, at one mean-value k-point, away from Γ, VASP relaxed 19 defect structures with PBEsol, and then, with r²SCAN+rVV10, the best at each charge that the defect held. A relaxation stops, often at its first step in the second functional, once it is predicted to gain under 4 meV more in the first or 8 meV in the second, and that gain is counted. One that runs out of steps may have up to 50 meV left. The size correction (after Kumagai and Oba) uses a static permittivity of 2.8 to 3.2 by axis. Of three sites it is on the one that is lowest at a charge of 0, by 1.03 and 3.56 eV in PBEsol. Its other charges were started only there, and on another site its levels may differ. Of the six sites that C has, only three were calculated.", "The band edges are HSE06's, by our DFT code, 4.8 eV apart. Aligned by the mean electrostatic potential, HSE06's valence-band top lies 0.92 eV below r²SCAN+rVV10's, and its conduction-band bottom 0.69 eV above r²SCAN+rVV10's, whose gap is 3.18 eV with the supercell's settings. Unless it is said below, a deep level stays put while those edges move, so its depth changes by that edge's shift.", "The defect's levels aren't settled, since at a charge of 0 a run didn't finish or didn't settle.", "The study goes on without counting those runs of the defect, so none of the numbers below is settled. The perfect crystal itself may gain by the distortion that one of the defect's states sets off. The states that are counted give no level in the gap.", "At a charge of 0, one H atom nearby moves 1.4 Å, and then has 1 C at 1.09 Å, while 3 other H atoms move 0.8 to 1.3 Å, and 4 atoms have between them formed 1 H–N bond of 1.02 Å and 1 C–H bond of 1.09 Å.", "Formation energy, not settled: −0.33 eV with the Fermi level in mid-gap (−0.33 eV at the valence-band top and −0.33 eV at the conduction-band bottom), with a chemical potential, counted from the element at 0 K, of 0.00 eV for C, in equilibrium with elemental C, solid CH₄ from the Materials Project, solid H₂O from the Materials Project and solid NH₃·H₂O. By these energies the crystal can't form from H₂, N₂ and O₂ at 1000 K and 1 bar (−0.71 eV for H, −1.03 eV for N and −1.10 eV for O), so, of the growths that its competing phases allow, the one that needs the least of those gases is taken, whether or not it is the best. Where the energy is below zero, the defect would form until it had moved the Fermi level. These energies put the crystal 95 meV per atom above its competing phases of other formulas, so it is taken as level with them, which narrows the chemical potentials' range or fixes them.", "At a charge of 0 at least one starting structure didn't settle, or rearranged the whole cell, and is left out.", "The remaining notes are on the crystal's structure and ground state.", "Its volume ends 10% smaller than in the measured structure from which it began. The calculation leaves out thermal and zero-point expansion."], "on_the_method": {"known_error": "This sort of defect wasn't checked systematically, but donors' levels deeper than 0.1 eV were 0.4 eV from measured ones on average, and anion vacancies' 0.6 eV; formation energies were 0.5 eV off for Schottky and Frenkel pairs, nearly all in halides, and a like calculation of neutral oxygen vacancies was 0.8 eV off."}}, "run_times": {"this_property": ["Our DFT code, r²SCAN single point, 2 runs (47 atoms): 7 s (30 k-points) and 11 s (120 k-points) on 16 vCPUs (AMD EPYC).", "Our DFT code, r²SCAN single point with band energies, 3 runs (47 atoms): from 12 s (30 k-points, bands at 114 k-points) to 19 s (60 k-points, bands at 4 k-points) on 16 vCPUs, summing to 46 s.", "Our DFT code, HSE06 single point with band energies (47 atoms, 18 k-points, bands at 4 k-points): 3.2 min on 16 vCPUs (Intel Xeon).", "Our DFT code, r²SCAN DFPT Γ-point phonons, permittivity and Born charges with their ground state (47 atoms, 30 k-points, further k-points of its own for the field's response): 88 s on 16 vCPUs (Intel Xeon).", "pydefect, finite-size charge corrections, 22 runs: 2 to 3 s each on 4 vCPUs, summing to 55 s.", "Its runs, timed or not, include those on the perfect crystal, and any on an element, but not those behind its hull of competing phases."]}}